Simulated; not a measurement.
{"material": "Mo(110) on NiSi(011) (MnP structure)", "family": "metal films on ceramics with which they would react", "design": {"metal": "Mo(110)", "substrate": "NiSi(011)"}, "interface": "Mo(110) on NiSi(011) (MnP structure)", "metal_structure": "bcc", "model": "A clean film on a clean face, at 0 K. It is strained to a common cell with at least six of its atoms to a layer, and never to a smaller one or a multiple of that, even where the two lattices match, so it usually meets the face at many different sites. The work of adhesion is the work to part them, or twice the metal's surface energy if that is less. The contact angle follows from it by the Young–Dupré equation.", "method": "r²SCAN+rVV10 with PAW at 450 eV, in the DFT code. The learned potential PET-MAD searched for the face's reconstruction and the film's placing, and DFT relaxed the lowest that it found, with the ceramic's lower half held and the film's outer layers rigid. There is no dipole correction. Each material's crystal and surface energy, and an insulator's band edges, were calculated once beforehand, and aren't among this design's timed runs.", "check_against_measurements": {"summary": "This method failed its check. On 45 pairs that would react, changes in the work of adhesion were 1.3 J/m² from those of liquid drops, mostly read at second hand, where 0.45 was allowed and predicting none gives 0.94. Under half of the large changes had the right sign. The drops' works were divided by 0.78, for temperature. A real drop lies on the products of its reaction, while this film lies on the unreacted crystal. The angle was not scored, and the height and any barrier are unchecked.", "properties": {}}, "work_of_adhesion_J_per_m2": 3.9, "work_to_part_J_per_m2": 3.9, "work_to_part_before_sides_relax_J_per_m2": 4.82, "work_to_part_by_PET_MAD_J_per_m2": 3.44, "given_back_as_sides_relax_J_per_m2": {"film": 0.23, "ceramic": 0.69}, "contact_angle_degrees": 81, "metal_surface_energy_J_per_m2": 3.37, "ceramic_surface_energy_mean_of_both_faces_J_per_m2": 1.97, "first_layer_above_highest_ceramic_atom_angstrom": 1.73, "first_layer_to_nearest_ceramic_atom": {"Mo–Si": {"least_angstrom": 2.33, "mean_angstrom": 2.58, "film_atoms": 14, "film_atoms_near_the_least": 8, "near_means_within_angstrom": 0.35}, "Mo–Ni": {"least_angstrom": 2.72, "mean_angstrom": 2.8, "film_atoms": 14, "film_atoms_near_the_least": 14, "near_means_within_angstrom": 0.35}}, "in_the_top_angstrom_of_a_cell_of_the_bare_face": "2 Si and 4 Ni", "area_angstrom2": 99.2, "film_principal_strains": [0.0193, -0.0052], "angle_as_laid_between_film_shortest_in_plane_bond_and_face_shortest_repeat_degrees": 19.9, "k_mesh": [3, 2, 1], "crystals": ["NiSi is indexed in Pnma, with a = 5.106 Å, b = 3.337 Å, c = 5.549 Å, as DFT relaxed it. It started from the Crystallography Open Database's entry 2300558, which PET-MAD relaxed first."], "structure_relaxed_by_PET_MAD": {"cell_angstrom": [[5.106, 6.475, 0.0], [-10.213, 6.475, 0.0], [0.0, 0.0, 26.782]], "elements": ["Si", "Si", "Si", "Si", "Si", "Si", "Ni", "Ni", "Ni", "Ni", "Ni", "Ni", "Ni", "Ni", "Ni", "Ni", "Ni", "Ni", "Si", "Si", "Si", "Si", "Si", "Si", "Si", "Si", "Si", "Si", "Si", "Si", "Ni", "Ni", "Ni", "Ni", "Ni", "Ni", "Ni", "Ni", "Ni", "Ni", "Ni", "Ni", "Si", "Si", "Si", "Si", "Si", "Si", "Si", "Si", "Si", "Si", "Si", "Si", "Ni", "Ni", "Ni", "Ni", "Ni", "Ni", "Ni", "Ni", "Ni", "Ni", "Ni", "Ni", "Si", "Si", "Si", "Si", "Si", "Si", "Mo", "Mo", "Mo", "Mo", "Mo", "Mo", "Mo", "Mo", "Mo", "Mo", "Mo", "Mo", "Mo", "Mo", "Mo", "Mo", "Mo", "Mo", "Mo", "Mo", "Mo", "Mo", "Mo", "Mo", "Mo", "Mo", "Mo", "Mo", "Mo", "Mo", "Mo", "Mo", "Mo", "Mo", "Mo", "Mo", "Mo", "Mo", "Mo", "Mo", "Mo", "Mo", "Mo", "Mo", "Mo", "Mo", "Mo", "Mo", "Mo", "Mo", "Mo", "Mo", "Mo", "Mo", "Mo", "Mo"], "positions_angstrom": [[-1.682, 9.286, 5.5], [-6.788, 9.286, 5.5], [-1.682, 2.811, 5.5], [-5.974, 6.049, 5.501], [4.239, 6.049, 5.501], [-0.868, 6.049, 5.501], [-5.103, 7.994, 6.281], [0.003, 1.52, 6.281], [0.003, 7.994, 6.281], [-2.553, 11.231, 6.278], [2.553, 4.756, 6.278], [-2.553, 4.756, 6.278], [-5.17, 4.122, 6.485], [-5.17, 10.596, 6.485], [-0.064, 4.122, 6.485], [-2.487, 7.359, 6.486], [-7.593, 7.359, 6.486], [2.62, 7.359, 6.486], [-9.283, 6.051, 7.211], [0.93, 6.051, 7.211], [-4.177, 6.051, 7.211], [-3.479, 9.289, 7.211], [1.627, 2.815, 7.211], [-3.479, 2.815, 7.211], [-6.713, 4.282, 8.248], [-6.713, 10.757, 8.248], [-1.606, 4.282, 8.248], [-0.946, 7.519, 8.248], [-6.053, 7.519, 8.248], [-0.946, 1.044, 8.248], [-5.066, 9.448, 8.989], [0.041, 2.973, 8.989], [0.041, 9.448, 8.989], [-7.7, 6.211, 8.989], [2.513, 6.211, 8.989], [-2.594, 6.211, 8.989], [-5.121, 5.652, 9.317], [-5.126, 12.117, 9.372], [-0.027, 5.662, 9.351], [-2.563, 8.868, 9.326], [-7.623, 8.892, 9.311], [-2.518, 2.396, 9.387], [-4.181, 7.566, 10.256], [-9.202, 7.577, 10.224], [0.933, 7.572, 10.224], [-3.539, 10.75, 10.288], [1.623, 4.369, 10.144], [-3.466, 4.335, 10.087], [-1.194, 9.105, 11.169], [-6.115, 9.899, 10.823], [-0.825, 2.771, 11.072], [-6.747, 5.792, 10.922], [3.721, 6.148, 11.184], [-1.727, 6.025, 11.081], [-5.014, 11.249, 12.407], [0.01, 4.819, 11.896], [-5.107, 4.482, 11.739], [-2.855, 7.888, 12.307], [-7.45, 8.286, 11.889], [2.719, 7.985, 12.074], [-2.554, 10.589, 12.382], [2.659, 4.331, 12.227], [-2.459, 3.959, 12.138], [-0.267, 7.28, 12.243], [-5.318, 6.894, 12.239], [0.229, 0.93, 12.395], [-5.091, 8.98, 12.78], [0.948, 3.022, 12.741], [0.824, 9.151, 12.722], [-7.829, 6.393, 12.905], [1.642, 6.189, 12.731], [-3.506, 5.739, 12.75], [-3.91, 17.669, 14.653], [-3.877, 14.809, 14.809], [-6.43, 18.82, 14.384], [-6.378, 15.81, 14.445], [-6.495, 13.068, 14.46], [-1.361, 16.813, 14.677], [-8.944, 19.894, 14.784], [-8.884, 17.005, 14.681], [-8.979, 14.114, 14.69], [-11.504, 20.615, 14.683], [-11.36, 17.896, 14.57], [-6.346, 21.6, 14.49], [-14.181, 18.635, 14.76], [-8.84, 22.53, 14.682], [-2.602, 18.718, 16.803], [-2.593, 15.941, 16.875], [-5.141, 19.645, 16.768], [-5.159, 16.853, 16.788], [-5.178, 14.065, 16.843], [-5.175, 11.316, 16.845], [-7.616, 20.627, 16.825], [-7.647, 17.838, 16.784], [-7.651, 15.036, 16.765], [-10.239, 21.539, 16.893], [-10.213, 18.756, 16.852], [-10.213, 15.977, 16.805], [-12.759, 19.612, 16.887], [-12.727, 16.894, 16.822], [-3.852, 17.804, 19.059], [-3.852, 15.029, 19.059], [-6.405, 18.729, 19.059], [-6.405, 15.954, 19.059], [-6.405, 13.179, 19.059], [-1.298, 16.879, 19.059], [-8.958, 19.654, 19.059], [-8.958, 16.879, 19.059], [-8.958, 14.104, 19.059], [-11.511, 20.579, 19.059], [-11.511, 17.804, 19.059], [-6.405, 21.504, 19.059], [-14.065, 18.729, 19.059], [-8.958, 22.429, 19.059], [-2.575, 18.729, 21.282], [-2.575, 15.954, 21.282], [-5.128, 19.654, 21.282], [-5.128, 16.879, 21.282], [-5.128, 14.104, 21.282], [-5.128, 11.329, 21.282], [-7.682, 20.579, 21.282], [-7.682, 17.804, 21.282], [-7.682, 15.029, 21.282], [-10.235, 21.504, 21.282], [-10.235, 18.729, 21.282], [-10.235, 15.954, 21.282], [-12.788, 19.654, 21.282], [-12.788, 16.879, 21.282]]}, "structure_relaxed_by_DFT": {"cell_angstrom": [[5.106, 6.475, 0.0], [-10.213, 6.475, 0.0], [0.0, 0.0, 26.782]], "elements": ["Si", "Si", "Si", "Si", "Si", "Si", "Ni", "Ni", "Ni", "Ni", "Ni", "Ni", "Ni", "Ni", "Ni", "Ni", "Ni", "Ni", "Si", "Si", "Si", "Si", "Si", "Si", "Si", "Si", "Si", "Si", "Si", "Si", "Ni", "Ni", "Ni", "Ni", "Ni", "Ni", "Ni", "Ni", "Ni", "Ni", "Ni", "Ni", "Si", "Si", "Si", "Si", "Si", "Si", "Si", "Si", "Si", "Si", "Si", "Si", "Ni", "Ni", "Ni", "Ni", "Ni", "Ni", "Ni", "Ni", "Ni", "Ni", "Ni", "Ni", "Si", "Si", "Si", "Si", "Si", "Si", "Mo", "Mo", "Mo", "Mo", "Mo", "Mo", "Mo", "Mo", "Mo", "Mo", "Mo", "Mo", "Mo", "Mo", "Mo", "Mo", "Mo", "Mo", "Mo", "Mo", "Mo", "Mo", "Mo", "Mo", "Mo", "Mo", "Mo", "Mo", "Mo", "Mo", "Mo", "Mo", "Mo", "Mo", "Mo", "Mo", "Mo", "Mo", "Mo", "Mo", "Mo", "Mo", "Mo", "Mo", "Mo", "Mo", "Mo", "Mo", "Mo", "Mo", "Mo", "Mo", "Mo", "Mo", "Mo", "Mo"], "positions_angstrom": [[-1.682, 9.286, 5.5], [-6.788, 9.286, 5.5], [-1.682, 2.811, 5.5], [-5.974, 6.049, 5.501], [4.239, 6.049, 5.501], [-0.868, 6.049, 5.501], [-5.103, 7.994, 6.281], [0.003, 1.52, 6.281], [0.003, 7.994, 6.281], [-2.553, 11.231, 6.278], [2.553, 4.756, 6.278], [-2.553, 4.756, 6.278], [-5.17, 4.122, 6.485], [-5.17, 10.596, 6.485], [-0.064, 4.122, 6.485], [-2.487, 7.359, 6.486], [-7.593, 7.359, 6.486], [2.62, 7.359, 6.486], [-9.283, 6.051, 7.211], [0.93, 6.051, 7.211], [-4.177, 6.051, 7.211], [-3.479, 9.289, 7.211], [1.627, 2.815, 7.211], [-3.479, 2.815, 7.211], [-6.713, 4.282, 8.248], [-6.713, 10.757, 8.248], [-1.606, 4.282, 8.248], [-0.946, 7.519, 8.248], [-6.053, 7.519, 8.248], [-0.946, 1.044, 8.248], [-5.066, 9.448, 8.989], [0.041, 2.973, 8.989], [0.041, 9.448, 8.989], [-7.7, 6.211, 8.989], [2.513, 6.211, 8.989], [-2.594, 6.211, 8.989], [-5.118, 5.65, 9.322], [-5.133, 12.113, 9.364], [-0.033, 5.663, 9.346], [-2.563, 8.872, 9.32], [-7.63, 8.887, 9.298], [-2.508, 2.386, 9.376], [-4.188, 7.58, 10.231], [-9.204, 7.565, 10.202], [0.925, 7.58, 10.208], [-3.563, 10.75, 10.287], [1.624, 4.368, 10.119], [-3.461, 4.324, 10.078], [-1.185, 9.066, 11.176], [-6.125, 9.789, 10.831], [-0.821, 2.732, 11.078], [-6.751, 5.732, 10.905], [3.721, 6.095, 11.211], [-1.728, 5.977, 11.088], [-5.006, 11.178, 12.344], [0.012, 4.774, 11.887], [-5.112, 4.446, 11.732], [-2.844, 7.831, 12.253], [-7.471, 8.225, 11.863], [2.712, 7.959, 12.049], [-2.542, 10.54, 12.371], [2.654, 4.275, 12.188], [-2.454, 3.929, 12.121], [-0.262, 7.226, 12.226], [-5.322, 6.856, 12.178], [0.222, 0.884, 12.366], [-5.086, 8.918, 12.768], [0.948, 2.984, 12.707], [0.815, 9.108, 12.685], [-7.795, 6.345, 12.886], [1.665, 6.148, 12.698], [-3.514, 5.701, 12.724], [-3.885, 17.65, 14.637], [-3.842, 14.808, 14.758], [-6.398, 18.754, 14.413], [-6.379, 15.822, 14.457], [-6.46, 13.087, 14.497], [-1.33, 16.815, 14.652], [-8.942, 19.846, 14.738], [-8.875, 16.963, 14.651], [-8.959, 14.081, 14.662], [-11.496, 20.58, 14.648], [-11.378, 17.834, 14.564], [-6.359, 21.549, 14.505], [-14.174, 18.621, 14.721], [-8.845, 22.486, 14.655], [-2.59, 18.701, 16.793], [-2.578, 15.917, 16.841], [-5.128, 19.62, 16.755], [-5.146, 16.83, 16.778], [-5.168, 14.043, 16.809], [-5.157, 11.288, 16.829], [-7.611, 20.597, 16.8], [-7.641, 17.813, 16.776], [-7.653, 15.02, 16.755], [-10.225, 21.507, 16.86], [-10.203, 18.726, 16.823], [-10.205, 15.944, 16.791], [-12.752, 19.598, 16.858], [-12.731, 16.878, 16.803], [-3.839, 17.783, 19.014], [-3.839, 15.008, 19.014], [-6.392, 18.708, 19.014], [-6.392, 15.933, 19.014], [-6.392, 13.158, 19.014], [-1.286, 16.858, 19.014], [-8.945, 19.633, 19.014], [-8.945, 16.858, 19.014], [-8.945, 14.083, 19.014], [-11.498, 20.558, 19.014], [-11.498, 17.783, 19.014], [-6.392, 21.483, 19.014], [-14.052, 18.708, 19.014], [-8.945, 22.408, 19.014], [-2.562, 18.708, 21.237], [-2.562, 15.933, 21.237], [-5.115, 19.633, 21.237], [-5.115, 16.858, 21.237], [-5.115, 14.083, 21.237], [-5.115, 11.308, 21.237], [-7.669, 20.558, 21.237], [-7.669, 17.783, 21.237], [-7.669, 15.008, 21.237], [-10.222, 21.483, 21.237], [-10.222, 18.708, 21.237], [-10.222, 15.933, 21.237], [-12.775, 19.633, 21.237], [-12.775, 16.858, 21.237]]}, "notes_on_the_results": {"warnings": ["By PET-MAD's energies of known phases, these two would react, by 0.14 eV an atom. This is their contact before any new phase has grown."]}, "run_times": ["search of a film's placings with PET-MAD (128 atoms): 80 s on 16 vCPUs (AMD EPYC).", "r²SCAN+rVV10 relaxation of a slab, 5 runs (56 to 128 atoms): 28 to 1,341 s each on 16 vCPUs (AMD EPYC, Intel Xeon)."]}